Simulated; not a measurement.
{"formula": "Cs4SrCa3Br12", "space_group": "Im-3m", "property": "band gap", "method": {"name": "HSE06, without phonons or spin–orbit coupling, but for the values that name the coupling", "program": "dft"}, "notes": ["Whether the gap is direct is left open, since the calculated cell is nearly 4 copies of a smaller one, whose bands it folds together."], "values": {"band_gap_eV": 5.62, "gap_type": null, "least_direct_gap_eV": null, "band_gap_with_spin_orbit_eV": 5.53}, "structure": {"cell": {"a": 11.441}, "sites": [["Cs", "8c", 0.25, 0.25, 0.25], ["Sr", "2a", 0, 0, 0], ["Ca", "6b", 0, 0.5, 0.5], ["Br", "12d", 0.25, 0, 0.5], ["Br", "12e", 0.2559, 0, 0]], "relaxed_in": "r²SCAN+rVV10", "starting_structure": "a calculated one from the Alexandria database"}, "ground_state": {"method": "r²SCAN+rVV10", "program": "dft", "energy_above_hull_meV_per_atom": 15, "band_gap_eV": 5.08, "magnetic_order": "none"}, "notes_on_the_results": {"notes": ["The gap with spin–orbit coupling is HSE06's, less the 0.09 eV that the coupling takes from the gap in r²SCAN on this structure."], "on_the_method": {"known_error": "In our tests on ten ionic halides to which it gave 4 to 6 eV, HSE06 was 1.1 to 2.6 eV narrower than the measured band gap."}}, "run_times": {"this_property": ["HSE06 single point with band energies (20 atoms, 2×2×2 k-mesh, bands at 1 k-point): 18 s on 16 vCPUs (Intel Xeon).", "r²SCAN single point, 2 runs (20 atoms): 17 s (3×3×3 k-mesh) and 23 s (4×4×4 k-mesh) on 4 vCPUs (Intel Xeon).", "r²SCAN single point with band energies (20 atoms, 3×3×3 k-mesh, bands at 22 k-points): 7 s on 16 vCPUs (AMD EPYC).", "r²SCAN single point with band energies (20 atoms, 3×3×3 k-mesh, bands at 10 k-points): 14 s on 4 vCPUs (AMD EPYC).", "r²SCAN+SOC single point with band energies (20 atoms, 3×3×3 k-mesh, with a search for the band edges over many further k-points): 31 s on 16 vCPUs (Intel Xeon).", "Together these used 19 vCPU-minutes.", "Of these, the runs added for a study of the band edges with spin–orbit coupling (methods run: r²SCAN, r²SCAN+SOC) used 14 vCPU-minutes.", "A calculation may also rest on runs that weren't added for it."]}}